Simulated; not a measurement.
{"formula": "In(O2)F4", "space_group": "C2/m", "property": "electric field gradients and quadrupole couplings", "method": {"name": "r²SCAN+rVV10", "program": "dft", "known_error": "In our tests on 74 crystals, none a known magnet or with a U, 83 quadrupole couplings lay typically 10% from the measured ones, but small ones can be far off, and in four salts with nearly degenerate d orbitals Fe's Mössbauer splittings were mostly 1.6 to 3 times too large."}, "notes": ["The gradients are for atoms at rest. Vzz is the tensor's principal value of largest size. A coupling is the size of eQVzz/h, for the isotope's tabulated quadrupole moment Q (Stone, IAEA, INDC(NDS)-0833, 2021).", "Spin–orbit coupling is left out, which can move the gradients at and beside In. In our tests it moved some heavy elements' by next to nothing, and Bi's in Bi₂Se₃ by over half.", "The gradients are those of the magnetic state, whose order, uneven filling of the orbitals or slight distortion can give a site a gradient or an asymmetry that the structure's symmetry forbids. Where it makes a site's atoms differ, the largest is given. An NQR line leaves out the hyperfine field of that order, which would split it.", "The remaining notes are on the crystal's structure and ground state.", "r²SCAN+rVV10 can choose the wrong magnetic order, or give one to a crystal that really has none."], "caution": "The crystal's structure or ground state is in some doubt; see the notes after the results.", "structure": {"cell": {"a": 5.19, "b": 5.147, "c": 6.325, "beta": 96.58}, "sites": [["In", "2a", 0, 0, 0], ["O", "4h", 0, 0.3892, 0.5], ["F", "8j", 0.2184, 0.252, 0.8072]], "relaxed_in": "r²SCAN+rVV10", "starting_structure": "a calculated one from the Alexandria database"}, "values": {"sites": {"In": {"Vzz_1e21_V_per_m2": 2.4, "asymmetry": 0.36, "Vzz_axis": "at 64° to its shortest bond (to F)", "isotope": "115In", "quadrupole_coupling_size_MHz": 44.7, "highest_NQR_line_MHz": 7.38}, "O": {"Vzz_1e21_V_per_m2": -15.4, "asymmetry": 0.11, "isotope": "17O", "quadrupole_coupling_size_MHz": 9.51, "highest_NQR_line_MHz": 2.85}, "F": {"Vzz_1e21_V_per_m2": -8.5, "asymmetry": 0.2}}}, "ground_state": {"method": "r²SCAN+rVV10", "program": "dft", "energy_above_hull_meV_per_atom": 38, "magnetic_order": "antiferromagnetic"}, "notes_on_the_results": {"notes": ["By Löwdin's projections, In's p orbital along the axis of Vzz holds 0.33 electrons, and the two across it 0.33 each on average. These counts move charge from anions to cations, so they compare only between sites with like neighbours, and to about 0.03 electron. In our tests an imbalance of under 0.2 electron followed the gradient poorly.", "The remaining notes are on the crystal's structure and ground state.", "The crystal's relaxation began in space group P-1 with 7 atoms in the primitive cell, and ended within 0.03 Å of the higher symmetry of space group C2/m.", "Where a spin is spread over several atoms, as here, the gap in r²SCAN+rVV10 was typically about half of HSE06's in our tests."]}, "run_times": {"this_property": ["r²SCAN+rVV10 single point with electric field gradients (14 atoms, 240 k-points, spin-polarised): 32 s on 16 vCPUs (AMD EPYC).", "r²SCAN+rVV10 single point (14 atoms, 240 k-points, spin-polarised): 41 s on 16 vCPUs (AMD EPYC).", "Together these used 19 vCPU-minutes."]}}